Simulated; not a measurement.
{"formula": "BaMg2Hf2O7", "space_group": "I4/mmm", "property": "spin–orbit splittings at the band edges", "method": {"name": "r²SCAN with spin–orbit coupling", "program": "dft", "known_error": "In our tests on 11 semiconductors with no atom heavier than tellurium, r²SCAN's split-off energies were typically 5% under the measured ones (in Carrier and Wei, arXiv:cond-mat/0403409), while its gaps are usually too narrow, and its spin splittings have had only one test against measurement (Sakano et al., arXiv:1205.3005)."}, "notes": ["The bands, and so the gap, were made self-consistent with spin–orbit coupling, with no atom moved.", "The crystal has an inversion, which with time reversal keeps every level twofold, so no band's spins are split.", "Coordinates of k are in the reciprocal axes of the conventional cell.", "The remaining notes are on the crystal's structure and ground state.", "The gap in r²SCAN is typically 20 to 30% too narrow, by our tests."], "structure": {"cell": {"a": 4.163, "c": 17.52}, "sites": [["Ba", "2a", 0, 0, 0], ["Mg", "4d", 0, 0.5, 0.25], ["Hf", "4e", 0, 0, 0.3823], ["O", "2b", 0, 0, 0.5], ["O", "4e", 0, 0, 0.2631], ["O", "8g", 0, 0.5, 0.1223]], "relaxed_in": "r²SCAN", "starting_structure": "a calculated one from the Alexandria database"}, "values": {"r²SCAN_gap_without_the_coupling_eV": 4.19, "r²SCAN_gap_with_the_coupling_eV": 4.16, "valence_top_at": "near k = (0.5, 0.5, 0.42)", "conduction_bottom_at": "Γ", "valence_spin_splitting_meV": 0, "valence_spin_splitting_coefficient_α_eV_Å": 0, "conduction_spin_splitting_meV": 0, "conduction_spin_splitting_coefficient_α_eV_Å": 0}, "ground_state": {"method": "r²SCAN", "program": "dft", "energy_above_hull_meV_per_atom": 54, "magnetic_order": "none"}, "notes_on_the_results": {"notes": ["Without the coupling, neither edge is a threefold level that lies clear of the other bands, so no split-off energy is given."]}, "run_times": {"this_property": ["r²SCAN+SOC single point with band energies (12 atoms, 64 k-points, with a search for the band edges over many further k-points): 14 s on 16 vCPUs (AMD EPYC)."]}}